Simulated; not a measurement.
{"formula": "LaRh2B2", "space_group": "I4/mmm", "property": "electric field gradients and quadrupole couplings", "method": {"name": "r²SCAN", "program": "dft", "known_error": "In our tests on 74 crystals, 83 quadrupole couplings of various elements lay typically 10% from the measured ones, and within 25% four times in five, though small ones can be far off."}, "notes": ["The gradients are for atoms at rest. Vzz is the tensor's principal value of largest size. A coupling is the size of eQVzz/h, for the isotope's tabulated quadrupole moment Q (Stone, IAEA, INDC(NDS)-0833, 2021)."], "caution": "Some of these results are doubtful; see the notes after them.", "structure": {"cell": {"a": 3.854, "c": 10.331}, "sites": [["La", "2a", 0, 0, 0], ["Rh", "4d", 0, 0.5, 0.25], ["B", "4e", 0, 0, 0.3375]], "relaxed_in": "r²SCAN", "starting_structure": "a calculated one from the Alexandria database"}, "values": {"sites": {"La": {"Vzz_1e21_V_per_m2": -20.2, "asymmetry": 0.0, "isotope": "139La", "quadrupole_coupling_size_MHz": 101, "highest_NQR_line_MHz": 21.6}, "Rh": {"Vzz_1e21_V_per_m2": 8.15, "asymmetry": 0.0}, "B": {"Vzz_1e21_V_per_m2": 0.71, "asymmetry": 0.0, "Vzz_axis": "along c", "isotope": "11B", "quadrupole_coupling_size_MHz": 0.701, "highest_NQR_line_MHz": 0.35}}}, "ground_state": {"method": "r²SCAN", "program": "dft", "energy_above_hull_meV_per_atom": 36, "magnetic_order": "none"}, "notes_on_the_results": {"notes": ["By Löwdin's projections, B's p orbital along the axis of Vzz holds 0.80 electrons, and the two across it 0.84 each on average. These counts move charge from anions to cations, so they compare only between sites with like neighbours, and to about 0.03 electron. In our tests an imbalance of under 0.2 electron followed the gradient poorly.", "At La and Rh, a coarser mesh of k-points may change the gradient by up to a quarter, or by 0.04 × 10²¹ V/m² where it is small.", "The remaining notes are on the crystal's structure and ground state.", "The crystal lies 36 meV per atom above another structure of this formula, one from OQMD in space group Fddd."]}, "run_times": {"this_property": ["r²SCAN single point with electric field gradients, 2 runs (5 atoms): 16 s (2,304 k-points) and 21 s (5,400 k-points) on 4 vCPUs.", "r²SCAN single point (5 atoms, 1,125 k-points): 9 s on 4 vCPUs (AMD EPYC).", "Together these used 3.1 vCPU-minutes."]}}